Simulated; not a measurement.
{"formula": "Ni8Sb", "space_group": "I4/mmm", "property": "relaxed structure and formation energy", "method": {"name": "r²SCAN", "program": "dft", "known_error": "On magnetic metals in our tests, it missed measured formation enthalpies by 0.08 eV per atom and volumes by 2% on average. Its competing phases and elements may have used any of our builds. Put on one zero, their energies agreed within 0.13 meV per atom in nine of ten, but about one magnetic run in fifty ended in another state."}, "notes": ["A learned potential took the relaxation's first steps, and DFT finished it. No distortion of lower symmetry was looked for, except any that an order of spins or orbitals brings, so the crystal may be unstable against one.", "The values with spin–orbit coupling rest on a further run, with no atom moved and the spins started along c. All the others leave it out.", "The hull is built from a list of measured and predicted phases of these elements, in the same method. Most of those were relaxed by a learned potential and then loosely by DFT, which in a few left the potential's cell as it was.", "In our tests the cohesive energies of 22 transition metals missed by 0.4 eV per atom on average, and a compound carries its elements' errors in proportion.", "The states at the Fermi level are averaged over about 0.1 eV.", "A label such as Ni1 counts that element's sites, in the structure's order.", "The formation energy is relative to ferromagnetic fcc Ni and rhombohedral Sb.", "Our list of phases has no other structure of this formula, so none was compared.", "r²SCAN can give a metal moments that are too large, or that the real one lacks, and can choose the wrong order."], "values": {"formation_energy_eV_per_atom": -0.001, "energy_above_hull_meV_per_atom": 56, "cohesive_energy_eV_per_atom": 4.42, "band_gap_eV": 0.0, "states_at_fermi_level_per_eV_per_atom": 1.07, "unenhanced_sommerfeld_coefficient_mJ_per_K2_per_mol_of_atoms": 2.51, "density_g_per_cm3": 9.55, "volume_Å3_per_atom": 11.42, "magnetic_order": "ferromagnetic", "kind_of_order_is_decided_in_this_method": true, "net_moment_μB_per_formula_unit": 3.75, "formation_energy_with_spin_orbit_eV_per_atom": 0.0, "band_gap_with_spin_orbit_eV": 0.0, "states_at_fermi_level_with_spin_orbit_per_eV_per_atom": 1.09, "dimensions_of_bonding": 3, "is_polar": false, "nearest_neighbours_Å": {"Ni–Ni": 2.41, "Ni–Sb": 2.57}, "neighbours": {"Ni1": "10 Ni at 2.45 to 2.60 Å and 2 Sb at 2.58 Å [cuboctahedron]", "Ni2": "11 Ni (1 at 2.41, 6 at 2.48 and 4 at 2.56 Å) and 1 Sb at 2.57 Å [cuboctahedron]", "Sb": "12 Ni (4 at 2.57 and 8 at 2.58 Å) [cuboctahedron]"}, "shortest_distances_of_other_pairs_Å": {"Sb–Sb": 3.61}, "lowest_mixture_of_other_formulas": [{"formula": "Ni", "share_of_atoms": 0.778}, {"formula": "NiSb", "space_group": "P6_3/mmc", "share_of_atoms": 0.222, "formation_energy_eV_per_atom": -0.255, "structure_is_from": "the Materials Project"}], "energy_above_that_mixture_meV_per_atom": 56}, "structure": {"cell": {"a": 7.548, "c": 3.608}, "sites": [["Ni", "8h", 0.3278, 0.3278, 0], ["Ni", "8i", 0.3406, 0, 0], ["Sb", "2a", 0, 0, 0]], "relaxed_in": "r²SCAN", "before_relaxation": {"source": "a calculated one from the Alexandria database", "space_group": "I4/mmm", "cell": {"a": 7.629, "c": 3.64}, "sites": [["Ni", "8h", 0.3276, 0.3276, 0], ["Ni", "8i", 0.3402, 0, 0], ["Sb", "2a", 0, 0, 0]]}}, "notes_on_the_results": {"notes": ["The relaxed crystal is itself among the listed phases, one from Alexandria."]}, "run_times": {"relaxation_and_ground_state": ["The learned potential PET-OMat, first guess at the structure, which DFT may not use (9 atoms): 10 s on 4 vCPUs (AMD EPYC).", "r²SCAN single point, 5 runs (9 atoms): from 9 s (81 k-points, spin-polarised) to 30 s (1,029 k-points, spin-polarised) on 4 vCPUs (AMD EPYC), summing to 88 s.", "r²SCAN single point, 9 runs (spin-polarised): from 10 s (18 atoms, 324 k-points, light settings) to 61 s (18 atoms, 648 k-points) on 16 vCPUs (AMD EPYC), summing to 3.7 min.", "r²SCAN relaxation, 4 runs (spin-polarised): from 11 s (9 atoms, 360 k-points, 5 steps) to 20 s (18 atoms, 180 k-points, 5 steps) on 16 vCPUs (AMD EPYC), summing to 64 s.", "r²SCAN single point (9 atoms, 648 k-points, spin-polarised, light settings): 82 s on 4 vCPUs (AMD EPYC).", "r²SCAN single point (9 atoms, 648 k-points, spin-polarised, light settings): 74 s on 16 vCPUs (AMD EPYC).", "r²SCAN single point with band energies (9 atoms, 1,296 k-points, bands at 229 k-points, spin-polarised): 21 s on 16 vCPUs (AMD EPYC).", "r²SCAN single point with density of states (9 atoms, 192 k-points, 1,536-point k-mesh for the density of states, spin-polarised): 13 s on 16 vCPUs (AMD EPYC).", "r²SCAN+SOC single point with density of states (9 atoms, 192 k-points, 1,536-point k-mesh for the density of states): 29 s on 16 vCPUs (AMD EPYC).", "Together these used 2.1 vCPU-hours."]}}